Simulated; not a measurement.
{"formula": "BaIrP", "space_group": "Cmce", "property": "optical response and colour of a metal", "method": {"name": "r²SCAN", "program": "dft", "known_error": "In our tests on 21 metals, its reflectance near 633 nm missed the measured one by 4 percentage points in the median, but by 19 to 28 in copper, TiN and AuAl₂, and in an earlier test by 38 in VN."}, "notes": ["The spectrum is that of independent particles, without local fields or spin–orbit coupling. The free electrons' damping isn't calculated, but taken as 0.1 eV. The transitions between bands are smeared by 0.1 eV, and their lifetimes, which would smooth peaks and dips, are left out.", "A reflectance is a flat surface's at normal incidence, and the colour is that of its mirror reflection in daylight. They and ε are means over polarisations. The film is free-standing and has that mean ε, and the sunlight is AM1.5G. The sphere is far smaller than the wavelength, and a value for a range is a mean over photon energy.", "The lowest plasmon is taken as the first energy at which ε₁ rises through zero with an ε₂ under 2, or under 5 if that zero is sharp. The strongest peak of energy loss can lie far higher. Over 8 eV ε₁ often grazes zero, so the plasmon can be many eV wide, and another zero could have counted. Its energy hasn't been tested against measurement."], "values": {"unscreened_plasma_energy_of_free_electrons_eV": 1.82, "least_unscreened_plasma_energy_over_polarisations_eV": 1.31, "polarisation_of_plasmon_and_onset": "along c", "lowest_plasmon_eV": 12.11, "interband_onset_eV": null, "reflectance_percent": {"450 nm": 39, "550 nm": 41, "633 nm": 40, "650 nm": 40}, "permittivity_at_633_nm": {"ε1": 8.2, "ε2": 14}, "interband_ε2": {"0.5 eV": 15, "0.75 eV": 16, "1 eV": 11, "1.25 eV": 8.3, "1.5 eV": 11, "2 eV": 14, "3 eV": 7.5, "5 eV": 7.1}, "colour_CIELAB": {"L*": 70, "a*": -1, "b*": 3, "C*": 3}, "sunlight_absorbed_by_an_opaque_piece_percent": 62, "daylight_through_a_10_nm_film_percent": 35, "width_of_hyperbolic_range_eV": 0.0, "absorption_of_a_small_sphere_in_water_um2_per_um3": {"400 to 700 nm": 13, "700 to 1350 nm": 4.0}, "mean_interband_ε2_from_800_to_2500_nm": 12}, "structure": {"cell": {"a": 10.009, "b": 7.709, "c": 7.709}, "sites": [["Ba", "8d", 0.1815, 0, 0], ["Ir", "8f", 0, 0.1238, 0.3764], ["P", "8f", 0, 0.171, 0.6715]], "relaxed_in": "r²SCAN", "starting_structure": "a guess, made by putting other elements into another crystal's structure, and relaxing or resizing it with learned potentials"}, "ground_state": {"method": "r²SCAN", "program": "dft", "energy_above_hull_meV_per_atom": 0, "magnetic_order": "none"}, "notes_on_the_results": {"notes": ["The free electrons' plasma energy is 1.82 eV (1.3 along a, 2.0 along b and 2.0 along c). The plasmon is given for light polarised along c, where the crystal conducts best. That polarisation's ε₁ first rises through zero at 0.33 eV, but with an ε₂ of 23 that is too damped to count as a plasmon. The lowest zero that is sharp, or has little loss, is the plasmon at 12.11 eV.", "Up to 8 eV, the mean ε₂ of the transitions between bands has local peaks of 20 at 0.6 eV, 14 at 2.0 eV and 10 at 3.8 eV. For light polarised along c, the ε₂ of the transitions between bands is already over 1 at 0.3 eV, the lowest energy that is looked at, so no onset is given. A clear window, in which it stays under 1 just above the plasmon, is looked for only where the plasmon lies under 5 eV.", "At 633 nm, by axis, ε is 7.7 + 3.2i along a, 6.9 + 20i along b and 9.9 + 19i along c. Depending on the polarisation, it reflects 25% along a, 49% along b and 48% along c, a contrast of 25 points by the unrounded values.", "The absorption of a small sphere of it in water has no strong, clear peak between 0.5 and 5 eV, but rises to 46 μm² per μm³ by 5 eV. The sphere's plasmon needs ε₁ near −3.5 and a small ε₂.", "From 6.22 eV to 6.95 eV, ε₁ is negative for one polarisation and positive for another, and that is the widest of several such stretches. But to count as hyperbolic it has to be larger in size than ε₂ in both, and no such range is 0.05 eV wide. Within that stretch it comes nearest at 6.52 eV, where ε is 1.4 + 5.8i along a, −0.78 + 5.5i along b and −0.64 + 5.6i along c."]}, "run_times": {"this_property": ["r²SCAN single point with independent-particle optics (12 atoms, 192 k-points, 96-point k-mesh for the optics, 188 bands, k·p interpolation between the k-points): 2.3 min on 4 vCPUs (AMD EPYC)."]}}